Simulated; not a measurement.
{"formula": "MgCdS2", "space_group": "P-4m2", "property": "phonon spectrum", "method": {"name": "harmonic phonons by finite displacements in r²SCAN", "program": "The DFT code for the forces and phonopy 4.13 for the interpolation, with our own scripts for the force constants and sums", "known_error": "In our tests of r²SCAN on insulators without moments, the highest optical frequency at Γ, without any longitudinal shift, was typically 1.3% from the measured one (91 crystals) and the entropy at 298 K 1.2% (62), with nine in ten within about 6 and 4%, but one soft polar mode was 30% too low."}, "notes": ["The force constants are from frozen waves at 10 distinct wavevectors, on a superlattice that is at least 16 Å across.", "The LO–TO splitting is from Born charges and ε∞ found by perturbation theory with r²SCAN.", "The optical frequencies at Γ are without the shift of the longitudinal modes.", "The sums over the modes are given whether or not the crystal survives to each temperature, and leave out anharmonicity and thermal expansion.", "An instability between the calculated wavevectors could be missed, as could a weak one to a uniform strain.", "The Debye temperature is that of a Debye spectrum with the same mean frequency, and can lie far from the usual one, which rests on the sound waves.", "The dispersion's lines are in the reciprocal axes of the conventional cell, and run from Γ up to the wave that doubles the primitive cell. A point with * is interpolated, which is least sure for the lowest branches, and can make a real mode imaginary. At ζ = 0 the longitudinal modes have their shift for that direction.", "The remaining notes are on the crystal's structure and ground state.", "The gap in r²SCAN is typically 20 to 30% too narrow, by our tests."], "caution": "The crystal's structure or ground state is in some doubt; see the notes after the results.", "values": {"has_imaginary_modes": false, "highest_frequency_cm-1": 389, "optical_frequencies_at_gamma_cm-1": [87, 87, 202, 252, 252, 288, 324, 339, 339], "highest_longitudinal_frequency_at_gamma_cm-1": 389, "frequencies_at_zone_boundary_cm-1": {"R": [45, 49, 62, 81, 186, 221, 248, 288, 292, 325, 336, 338], "X": [49, 80, 88, 98, 179, 212, 248, 273, 293, 337, 339, 344], "Z": [50, 50, 92, 92, 99, 177, 250, 250, 296, 338, 338, 389], "M": [56, 74, 74, 128, 233, 233, 272, 286, 291, 324, 330, 330], "A": [67, 94, 94, 147, 228, 228, 272, 274, 294, 324, 324, 332]}, "dispersion_cm-1": {"(ζ, 0, 0)": {"ζ = 0": [0, 0, 0, 87, 89, 202, 252, 277, 288, 324, 339, 389], "ζ = 1/8*": [15, 31, 48, 87, 106, 202, 252, 277, 289, 322, 339, 385], "ζ = 1/4*": [30, 57, 79, 88, 142, 203, 251, 277, 291, 321, 338, 375], "ζ = 3/8*": [44, 74, 88, 93, 170, 207, 249, 275, 293, 328, 337, 359], "ζ = 1/2": [49, 80, 88, 98, 179, 212, 248, 273, 293, 337, 339, 344]}, "(ζ, ζ, 0)": {"ζ = 0": [0, 0, 0, 87, 89, 202, 252, 277, 288, 324, 339, 389], "ζ = 1/8*": [32, 34, 60, 105, 108, 202, 256, 275, 290, 319, 338, 384], "ζ = 1/4": [56, 62, 81, 133, 163, 206, 265, 272, 292, 315, 334, 371], "ζ = 3/8*": [61, 73, 78, 134, 213, 224, 270, 275, 292, 320, 331, 350], "ζ = 1/2": [56, 74, 74, 128, 233, 233, 272, 286, 291, 324, 330, 330]}, "(0, 0, ζ)": {"ζ = 0": [0, 0, 0, 87, 87, 216, 252, 252, 288, 339, 339, 389], "ζ = 1/8*": [16, 16, 33, 87, 87, 211, 252, 252, 289, 339, 339, 389], "ζ = 1/4*": [32, 32, 64, 89, 89, 198, 251, 251, 292, 338, 338, 389], "ζ = 3/8*": [45, 45, 89, 91, 91, 184, 251, 251, 295, 338, 338, 389], "ζ = 1/2": [50, 50, 92, 92, 99, 177, 250, 250, 296, 338, 338, 389]}}, "density_of_states": {"bin_width_cm-1": 20, "percent_of_modes": [0, 1, 9, 11, 6, 3, 3, 2, 2, 4, 6, 2, 6, 10, 9, 1, 15, 5, 3, 1]}, "mean_frequency_cm-1": 211, "mean_frequency_by_element_cm-1": {"Mg": 257, "Cd": 99, "S": 243}, "debye_temperature_of_the_mean_frequency_K": 404, "widest_gap_cm-1": 19, "branch_groups": [{"branches": 6, "range_cm-1": [0, 233], "kinetic_energy_percent": {"Cd": 46, "S": 33, "Mg": 21}}, {"branches": 3, "range_cm-1": [247, 296], "kinetic_energy_percent": {"S": 90}}, {"branches": 3, "range_cm-1": [315, 389], "kinetic_energy_percent": {"Mg": 56, "S": 44}}], "zero_point_energy_meV_per_atom": 39.2, "vibrational_free_energy_meV_per_atom": {"50 K": 38, "100 K": 35, "200 K": 18, "298 K": -10, "600 K": -134, "1000 K": -357}, "vibrational_entropy_J_per_K_mol_atoms": {"50 K": 4.1, "100 K": 10.5, "200 K": 22.1, "298 K": 30.7, "600 K": 47.1, "1000 K": 59.7}, "isochoric_heat_capacity_J_per_K_mol_atoms": {"50 K": 6.4, "100 K": 12.9, "200 K": 20.1, "298 K": 22.5, "600 K": 24.3, "1000 K": 24.7}, "isochoric_specific_heat_at_298_K_J_per_g_K": 0.448, "mean_on_site_force_constant_N_per_m": {"Mg": 109, "Cd": 98, "S": 126}, "rms_displacement_along_one_axis_at_298_K_Å": {"Mg": 0.119, "Cd": 0.128, "S": 0.113}, "rms_displacement_along_one_axis_at_0_K_Å": {"Mg": 0.06, "Cd": 0.046, "S": 0.054}, "rms_displacement_by_axis_at_298_K_Å": {"Mg": {"c": 0.121, "perpendicular to c": 0.118}, "Cd": {"c": 0.129, "perpendicular to c": 0.127}, "S": {"c": 0.115, "perpendicular to c": 0.113}}}, "structure": {"cell": {"a": 4.087, "c": 5.743}, "sites": [["Mg", "1a", 0, 0, 0], ["Cd", "1c", 0.5, 0.5, 0.5], ["S", "2g", 0, 0.5, 0.2367]], "relaxed_in": "r²SCAN", "starting_structure": "a calculated one from the Alexandria database"}, "ground_state": {"method": "r²SCAN", "program": "dft", "energy_above_hull_meV_per_atom": 17, "magnetic_order": "none"}, "notes_on_the_results": {"notes": ["The zone's boundary is listed only where a wave doubles the cell. The softest mode there has 84% of its kinetic energy on Cd and 16% on S, and moves the atoms mostly perpendicular to c. Cd moves furthest.", "The remaining notes are on the crystal's structure and ground state.", "Learned potentials relaxed some other structures of this formula and put them higher, and DFT didn't calculate them, so one may still be lower."]}, "run_times": {"this_property": ["r²SCAN single point, 21 runs: from 9 s (4 atoms, 256 k-points) to 27 s (8 atoms, 128 k-points) on 4 vCPUs (AMD EPYC), summing to 6.9 min.", "r²SCAN single point, 21 runs (16 atoms, 64 k-points): 11 to 16 s each on 16 vCPUs (AMD EPYC), summing to 4.5 min.", "r²SCAN DFPT permittivity and Born charges with their ground state (4 atoms, 150 k-points, further k-points of its own for the field's response): 27 s on 4 vCPUs (AMD EPYC).", "phonopy, phonon spectrum and thermal properties from given force constants (4 atoms): 1 s on 4 vCPUs (AMD EPYC).", "phonopy, phonon density of states from given force constants (4 atoms): 2 s on 4 vCPUs (AMD EPYC).", "phonopy, phonon dispersion from given force constants (4 atoms): 2 s on 4 vCPUs (AMD EPYC).", "Together these used 1.7 vCPU-hours."]}}